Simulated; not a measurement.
{"formula": "Hf2Pd3Zn2", "space_group": "C2/m", "property": "orbital make-up of the electronic states", "method": {"name": "r²SCAN, with Löwdin's projections of the states", "program": "our DFT code", "known_error": "In our tests on 61 crystals, our DFT code and VASP agreed within 0.05 eV on a centre and 1 point on a share nine times in ten, but another choice of orbitals often changes a share by 10 to 60% of itself, and typically moves a centre by 0.1 eV, or by 0.3 for an early metal's d and 0.7 for a metal's p."}, "notes": ["Our DFT code projects the states on free atoms' orbitals, made orthogonal by Löwdin's method, and our own script averages over energy, so counts and shares are approximate.", "A shell's centre is the mean energy of the middle 80% of its filled states, over all its element's atoms, and its marks are the means around their 10% and 90% points. Its count includes its share of the bonds, so a formally empty shell has one too.", "In our tests against measurement (in arXiv:1505.05245 and arXiv:2007.11150), r²SCAN put the d states of Zn and Cd 1.6 to 3.2 eV too high.", "Energies are from the Fermi level, and states are counted down to −12 eV, or −17 for Hf 5d and Zn 3d. A shell may have gaps between its marks, so its centre is a mean and needn't be a level. Weight in a distant band can pull a mark far out, and the centre too.", "Densities of states are of both spins, and are converged to about 5%, except beside narrow peaks and in dips. Those at the Fermi level are averaged over about 0.1 eV, so beside a steep edge they take in its tail.", "The rest of the states lies in shells that aren't named, such as most elements' outer s, or in no orbital, as between the atoms. Most metals' empty p shells aren't projected on, so their neighbours' counts and shares take in part of that weight.", "These states are calculated without spin–orbit coupling, which would split Hf 5d."], "values": {"filled_shells": {"Hf 5d": {"electrons_per_atom": 3.0, "centre_eV": -2.96, "lower_mark_eV": -5.8, "upper_mark_eV": -0.5}, "Pd 4d": {"electrons_per_atom": 9.2, "centre_eV": -4.01, "lower_mark_eV": -5.3, "upper_mark_eV": -2.6}, "Zn 3d": {"electrons_per_atom": 10.0, "centre_eV": -7.67, "lower_mark_eV": -8.0, "upper_mark_eV": -7.1}}, "states_at_the_fermi_level_per_eV_per_atom": 0.41, "mean_states_per_eV_per_atom_in_ranges_from_the_fermi_level": {"−1.5 to 0 eV": 0.43, "−0.3 to 0 eV": 0.35, "0 to 0.3 eV": 0.61, "0 to 1.5 eV": 0.59}, "shares_at_the_fermi_level_percent": {"Hf 5d": 52, "Pd 4d": 18, "the rest": 30}, "states_at_the_fermi_level_per_eV_per_atom_of_its_element": {"Hf 5d": 0.74, "Pd 4d": 0.17, "Zn 3d": 0.006}}, "structure": {"cell": {"a": 7.97, "b": 4.656, "c": 7.429, "beta": 121.68}, "sites": [["Hf", "4i", 0.4237, 0, 0.1741], ["Pd", "2a", 0, 0, 0], ["Pd", "4i", 0.1928, 0, 0.7403], ["Zn", "4i", 0.2042, 0, 0.3995]], "relaxed_in": "r²SCAN", "starting_structure": "a calculated one from the Alexandria database"}, "ground_state": {"method": "r²SCAN", "program": "our DFT code", "energy_above_hull_meV_per_atom": 69, "magnetic_order": "none"}, "notes_on_the_results": {"notes": ["Within 1.5 eV of the Fermi level the density of states, per eV and atom and averaged over about 0.1 eV, is highest (0.71) at +0.70 eV. Within 1.5 eV of the Fermi level it is lowest (0.34) at −0.15 eV."]}, "run_times": {"this_property": ["Our DFT code, r²SCAN single point with density of states (7 atoms, 9×9×9 k-mesh, 17×17×17 k-mesh for the density of states): 65 s on 16 vCPUs (AMD EPYC)."]}}